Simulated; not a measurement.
{"formula": "GdTiGe", "space_group": "I4/mmm", "property": "shifts of the vibrations at Γ with pressure", "method": {"name": "harmonic modes at Γ, from force constants by displacements in r²SCAN, in cells with 2% less and more volume, with the shape and atoms relaxed, in the same magnetic order", "program": "The DFT code, with our own scripts for the modes and their slopes", "known_error": "In our only test on a metal, Sb, the slope was nearly twice the measured one, while in 14 insulators without moments, half of 62 measured slopes, all under 10 cm⁻¹ per GPa, were met within 0.4."}, "notes": ["A Grüneisen parameter is −d ln ν/d ln V, and a slope is that times the frequency over the bulk modulus, both at zero pressure and 0 K.", "In our tests, two codes' Grüneisen parameters differed by up to 0.15 for lines above 170 cm⁻¹, and mostly by up to 0.4 for those from 90 to 150, and none under 90 was compared. For a line near 90 cm⁻¹ that pressure softens fast, they were −5.9 and −4.4.", "In our tests on 20 non-magnetic metals in r²SCAN, 1.5 times the k-points along each axis changed the highest line's Grüneisen parameter by 3% or less in 18, and by 10 and 14% in the other two.", "The k-points can move a metal's low modes far: in our tests a denser mesh raised one by half in one metal, and made a large imaginary one real in another.", "The remaining notes are on the crystal's structure and ground state.", "r²SCAN can give a metal moments that are too large, or that the real one lacks, and can choose the wrong order."], "caution": "Some of these results are doubtful; see the notes after them.", "structure": {"cell": {"a": 4.073, "c": 15.552}, "sites": [["Gd", "4e", 0, 0, 0.1753], ["Ti", "4c", 0, 0.5, 0], ["Ge", "4e", 0, 0, 0.38]], "relaxed_in": "r²SCAN", "starting_structure": "a measured one from the Crystallography Open Database"}, "values": {"highest_mode_slope_cm-1_per_GPa": 3.9, "highest_mode_gruneisen_parameter": 1.36, "least_gruneisen_parameter_of_modes_from_50_cm-1": 0.88, "modes": [{"frequency_cm-1": 83, "symmetry": "Eg", "allowed_in": "Raman", "gruneisen_parameter": 1.1, "slope_cm-1_per_GPa": 1.0, "kinetic_energy_and_motion": "Gd 78%, Ge 22%"}, {"frequency_cm-1": 111, "symmetry": "A1g", "allowed_in": "Raman", "gruneisen_parameter": 1.7, "slope_cm-1_per_GPa": 2.2, "kinetic_energy_and_motion": "Gd 100%"}, {"frequency_cm-1": 135, "symmetry": "Eu", "allowed_in": "infrared", "gruneisen_parameter": 1.4, "slope_cm-1_per_GPa": 2.1, "kinetic_energy_and_motion": "Ti 53%, Gd 37%"}, {"frequency_cm-1": 142, "symmetry": "A2u", "allowed_in": "infrared", "gruneisen_parameter": 1.8, "slope_cm-1_per_GPa": 3.0, "kinetic_energy_and_motion": "Ge 49%, Gd 42%"}, {"frequency_cm-1": 174, "symmetry": "Eg", "allowed_in": "Raman", "gruneisen_parameter": 1.64, "slope_cm-1_per_GPa": 3.2, "kinetic_energy_and_motion": "Ge 78%, Gd 22%"}, {"frequency_cm-1": 175, "symmetry": "A1g", "allowed_in": "Raman", "gruneisen_parameter": 1.65, "slope_cm-1_per_GPa": 3.3, "kinetic_energy_and_motion": "Ge 100%; stretches Ti–Ge"}, {"frequency_cm-1": 175, "symmetry": "Eu", "allowed_in": "infrared", "gruneisen_parameter": 1.26, "slope_cm-1_per_GPa": 2.5, "kinetic_energy_and_motion": "Ge 52%, Ti 44%"}, {"frequency_cm-1": 209, "symmetry": "B2u", "allowed_in": "neither Raman nor infrared", "gruneisen_parameter": 0.88, "slope_cm-1_per_GPa": 2.1, "kinetic_energy_and_motion": "Ti 100%; stretches Ti–Ge"}, {"frequency_cm-1": 238, "symmetry": "Eu", "allowed_in": "infrared", "gruneisen_parameter": 1.67, "slope_cm-1_per_GPa": 4.5, "kinetic_energy_and_motion": "Ti 86%; stretches Ti–Ge"}, {"frequency_cm-1": 250, "symmetry": "A2u", "allowed_in": "infrared", "gruneisen_parameter": 1.36, "slope_cm-1_per_GPa": 3.9, "kinetic_energy_and_motion": "Ti 73%, Ge 25%; stretches Ti–Ge"}], "bulk_modulus_GPa": 88, "percent_change_of_axes_for_1_percent_of_volume": {"a": 0.35, "c": 0.3}}, "ground_state": {"method": "r²SCAN", "program": "dft", "energy_above_hull_meV_per_atom": 0, "magnetic_order": "ferromagnetic"}, "notes_on_the_results": {"notes": ["If it's really a metal, free electrons largely hide the infrared lines.", "A separate calculation of its harmonic spectrum, by frozen waves, found no imaginary mode at its own wavevectors."]}, "run_times": {"this_property": ["r²SCAN relaxation in a fixed cell, 5 runs (6 atoms, 800 k-points, spin-polarised): from 14 s (1 step) to 34 s (4 steps) on 16 vCPUs (AMD EPYC), summing to 1.9 min.", "r²SCAN finite-difference Γ-point phonons with their ground state, 3 runs (6 atoms, 800 k-points, spin-polarised): 1.9 to 6.8 min each on 16 vCPUs, summing to 13 min.", "Together these used 4.0 vCPU-hours."]}}